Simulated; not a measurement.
{"formula": "VBO4", "space_group": "I-4", "property": "electric field gradients and quadrupole couplings", "method": {"name": "r²SCAN", "program": "dft", "known_error": "In our tests on 74 crystals, 83 quadrupole couplings of various elements lay typically 10% from the measured ones, and within 25% four times in five, though small ones can be far off."}, "notes": ["The gradients are for atoms at rest. Vzz is the tensor's principal value of largest size. A coupling is the size of eQVzz/h, for the isotope's tabulated quadrupole moment Q (Stone, IAEA, INDC(NDS)-0833, 2021).", "The remaining notes are on the crystal's structure and ground state.", "In our tests on thirteen oxides of pentavalent V, the gap in r²SCAN was from 13% narrower than the measured one to 30% wider, and more often wider."], "caution": "The crystal's structure or ground state is in some doubt; see the notes after the results.", "values": {"sites": {"V": {"Vzz_1e21_V_per_m2": -1.33, "asymmetry": 0.0, "isotope": "51V", "quadrupole_coupling_size_MHz": 1.67, "highest_NQR_line_MHz": 0.359}, "B": {"Vzz_1e21_V_per_m2": -0.035, "asymmetry": 0.0, "Vzz_axis": "along c", "isotope": "11B", "quadrupole_coupling_size_MHz": 0.034, "highest_NQR_line_MHz": 0.017}, "O": {"Vzz_1e21_V_per_m2": 6.83, "asymmetry": 0.23, "isotope": "17O", "quadrupole_coupling_size_MHz": 4.23, "highest_NQR_line_MHz": 1.25}}}, "structure": {"cell": {"a": 4.823, "c": 7.226}, "sites": [["V", "2a", 0, 0, 0], ["B", "2c", 0, 0.5, 0.25], ["O", "8g", 0.0997, 0.2727, 0.1342]], "relaxed_in": "r²SCAN", "starting_structure": "a calculated one from the Materials Project"}, "ground_state": {"method": "r²SCAN", "program": "dft", "energy_above_hull_meV_per_atom": 15, "magnetic_order": "none"}, "notes_on_the_results": {"notes": ["By Löwdin's projections, B's p orbital along the axis of Vzz holds 0.58 electrons, and the two across it 0.58 each on average. These counts move charge from anions to cations, so they compare only between sites with like neighbours, and to about 0.03 electron. In our tests an imbalance of under 0.2 electron followed the gradient poorly.", "The remaining notes are on the crystal's structure and ground state.", "Learned potentials relaxed some other structures of this formula and put them higher, and DFT didn't calculate them, so one may still be lower."]}, "run_times": {"this_property": ["r²SCAN single point with electric field gradients (6 atoms, 432 k-points): 8 s on 4 vCPUs (AMD EPYC).", "r²SCAN single point (6 atoms, 432 k-points): 9 s on 4 vCPUs (AMD EPYC).", "Together these used 68 vCPU-seconds."]}}